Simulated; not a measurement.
{"formula": "Ti2Fe3Ge", "space_group": "R-3m", "property": "band gap", "method": {"name": "HSE06, without phonons or spin–orbit coupling", "program": "dft", "known_error": "In our tests HSE06 closed several narrow gaps, of up to 0.3 eV, and an optical one of 0.75 eV. A zero can also be false where the real crystal has a lower symmetry."}, "notes": ["The remaining notes are on the crystal's structure and ground state.", "r²SCAN puts the magnetic metals Cr, Fe and Co too low in energy beside many of their compounds, so one that has been made can seem unstable, most of all where that element is among its competing phases.", "r²SCAN can give a metal moments that are too large, or that the real one lacks, and can choose the wrong order."], "caution": "The crystal's structure or ground state is in some doubt; see the notes after the results.", "structure": {"cell": {"a": 4.814, "c": 12.059}, "sites": [["Ti", "6c", 0, 0, 0.3775], ["Fe", "9d", 0.5, 0, 0.5], ["Ge", "3a", 0, 0, 0]], "relaxed_in": "r²SCAN", "starting_structure": "a calculated one from the Alexandria database"}, "values": {"band_gap_eV": 0.0}, "ground_state": {"method": "r²SCAN", "program": "dft", "energy_above_hull_meV_per_atom": 25, "band_gap_eV": 0.0, "magnetic_order": "ferrimagnetic"}, "notes_on_the_results": {"notes": ["Neither spin has a gap at the Fermi level in HSE06.", "The remaining notes are on the crystal's structure and ground state.", "The crystal lies 25 meV per atom above another structure of this formula, one built by analogy with a form of Zr₂Fe₃Ge, in space group P6_3/mmc."]}, "run_times": {"this_property": ["HSE06 single point with band energies (6 atoms, 6×6×6 k-mesh, bands at 9 k-points, spin-polarised): 24 s on 16 vCPUs (AMD EPYC).", "HSE06 single point (6 atoms, 6×6×6 k-mesh, spin-polarised): 12 s on 16 vCPUs (AMD EPYC).", "Together these used 9.6 vCPU-minutes."]}}